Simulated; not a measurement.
{"formula": "TaMoPt2", "space_group": "P4/mmm", "property": "plasma frequency and Fermi velocity", "method": {"name": "r²SCAN", "program": "The DFT code and BoltzTraP2 26.3.1", "known_error": "In our tests on 28 metals, its plasma frequencies missed the measured ones by 13% in the median and were mostly too high, most of all in the magnets Fe and FeSn, at 1.7 and 2.6 times the measured."}, "notes": ["BoltzTraP2 interpolated the bands from 1950 irreducible k-points. The sums over the Fermi surface are at 300 K, without spin–orbit coupling. The plasma frequency is Drude's, unscreened. All electrons are taken to have one mean free path λ, which isn't calculated. Correlations that make electrons heavier are left out."], "values": {"plasma_frequency_eV": 5.37, "rms_fermi_velocity_1e5_m_per_s": 4.34, "resistivity_times_mean_free_path_1e-16_ohm_m2": 8.75, "lowest_plasma_frequency_eV": 4.9, "highest_plasma_frequency_eV": 5.59, "resistivity_times_mean_free_path_along_best_axis_1e-16_ohm_m2": 8.19, "resistivity_times_mean_free_path_along_worst_axis_1e-16_ohm_m2": 10.2}, "structure": {"cell": {"a": 3.899, "c": 4.11}, "sites": [["Ta", "1a", 0, 0, 0], ["Mo", "1c", 0.5, 0.5, 0], ["Pt", "2e", 0, 0.5, 0.5]], "relaxed_in": "r²SCAN", "starting_structure": "a calculated one from the Alexandria database"}, "ground_state": {"method": "r²SCAN", "program": "dft", "energy_above_hull_meV_per_atom": 72, "magnetic_order": "none"}, "notes_on_the_results": {"notes": ["The plasma frequency is 5.59 eV in the ab plane and 4.90 along c, with a root mean square of 5.37. On their own k-mesh, these sums have 0.91 states per eV and atom at the Fermi level.", "The resistivity times λ is 8.19 × 10⁻¹⁶ Ω m² in the ab plane and 10.2 along c, with a harmonic mean of 8.75."]}, "run_times": {"this_property": ["r²SCAN single point with band energies, 6 runs (4 atoms, 686 k-points): from 9 s (bands at 294 k-points) to 22 s (bands at 720 k-points) on 4 vCPUs, summing to 87 s.", "r²SCAN single point with band energies (4 atoms, 686 k-points, bands at 1,950 k-points): 19 s on 16 vCPUs (Intel Xeon).", "BoltzTraP2, band interpolation and Boltzmann transport, 4 runs (4 atoms): from 12 s (5 bands, 294 irreducible k-points) to 48 s (6 bands, 1,950 irreducible k-points) on 4 vCPUs (AMD EPYC), summing to 89 s.", "Together these used 17 vCPU-minutes."]}}